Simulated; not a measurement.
{"formula": "Sc2AuAl", "space_group": "P4/mmm", "property": "plasma frequency and Fermi velocity", "method": {"name": "r²SCAN", "program": "The DFT code and BoltzTraP2 26.3.1", "known_error": "In our tests on 28 metals, its plasma frequencies missed the measured ones by 13% in the median and were mostly too high, most of all in the magnets Fe and FeSn, at 1.7 and 2.6 times the measured."}, "notes": ["BoltzTraP2 interpolated the bands from 600 irreducible k-points. The sums over the Fermi surface are at 300 K, without spin–orbit coupling. The plasma frequency is Drude's, unscreened. All electrons are taken to have one mean free path λ, which isn't calculated. Correlations that make electrons heavier are left out."], "values": {"plasma_frequency_eV": 4.21, "rms_fermi_velocity_1e5_m_per_s": 5.15, "resistivity_times_mean_free_path_1e-16_ohm_m2": 14.8, "lowest_plasma_frequency_eV": 3.95, "highest_plasma_frequency_eV": 4.68, "resistivity_times_mean_free_path_along_best_axis_1e-16_ohm_m2": 11.1, "resistivity_times_mean_free_path_along_worst_axis_1e-16_ohm_m2": 17.8}, "structure": {"cell": {"a": 3.32, "c": 7.084}, "sites": [["Sc", "2g", 0, 0, 0.2432], ["Au", "1c", 0.5, 0.5, 0], ["Al", "1d", 0.5, 0.5, 0.5]], "relaxed_in": "r²SCAN", "starting_structure": "a calculated one from the Alexandria database"}, "ground_state": {"method": "r²SCAN", "program": "dft", "energy_above_hull_meV_per_atom": 47, "magnetic_order": "none"}, "notes_on_the_results": {"notes": ["The plasma frequency is 3.95 eV in the ab plane and 4.68 along c, with a root mean square of 4.21. On their own k-mesh, these sums have 0.50 states per eV and atom at the Fermi level.", "The resistivity times λ is 17.8 × 10⁻¹⁶ Ω m² in the ab plane and 11.1 along c, with a harmonic mean of 14.8."]}, "run_times": {"this_property": ["r²SCAN single point with band energies, 5 runs (4 atoms, 576 k-points): from 10 s (bands at 105 k-points) to 20 s (bands at 600 k-points) on 4 vCPUs (Intel Xeon), summing to 77 s.", "BoltzTraP2, band interpolation and Boltzmann transport, 3 runs (4 atoms): from 10 s (4 bands, 105 irreducible k-points) to 16 s (5 bands, 600 irreducible k-points) on 4 vCPUs (Intel Xeon), summing to 36 s.", "Together these used 7.5 vCPU-minutes."]}}